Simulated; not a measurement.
{"formula": "K2Ga2Sn", "space_group": "I4/mmm", "property": "Mössbauer parameters", "of": {"nucleus": "119Sn"}, "method": {"name": "r²SCAN", "program": "dft", "known_error": "In our tests its isomer shifts missed 27 measured ones by 0.12 mm/s on average, and its splittings were typically a quarter off, and too large for tin(II)."}, "notes": ["The parameters are for atoms at rest. Velocities are for the γ ray of 23.87 keV. The splitting has the sign of eQVzz, for the excited level's tabulated quadrupole moment Q of −132 mb (Stone, IAEA, INDC(NDS)-0833, 2021).", "The isomer shift is against CaSnO₃ or SnO₂, from the density at the nucleus by a straight line that is fitted to the measured shifts of 27 sites. How well it ranks similar crystals hasn't been tested.", "Spin–orbit coupling is left out, which can move the gradients at and beside Sn. In our tests it moved some heavy elements' by next to nothing, and Bi's in Bi₂Se₃ by over half."], "structure": {"cell": {"a": 6.059, "c": 17.219}, "sites": [["K", "4d", 0, 0.5, 0.25], ["K", "4e", 0, 0, 0.4008], ["Ga", "8i", 0.2965, 0, 0], ["Sn", "4e", 0, 0, 0.1339]], "relaxed_in": "r²SCAN", "starting_structure": "a calculated one, made by putting other elements into a structure from the Materials Project or the Crystallography Open Database and relaxing it with the learned potential PET-OMat"}, "values": {"sites": {"Sn": {"isomer_shift_mm_per_s": 2.24, "quadrupole_splitting_mm_per_s": -0.19, "Vzz_1e21_V_per_m2": 2.31, "asymmetry": 0, "Vzz_axis": "along c"}}}, "ground_state": {"method": "r²SCAN", "program": "dft", "energy_above_hull_meV_per_atom": 90, "magnetic_order": "none"}, "notes_on_the_results": {"notes": ["By Löwdin's projections, Sn's valence shell holds 1.55 s and 2.99 p electrons, of which the p orbital along the axis of Vzz holds 0.96 electrons, and the two across it 1.01 each on average. These counts move charge from anions to cations, so they compare only between sites with like neighbours, and to about 0.03 electron. In our tests an imbalance of under 0.2 electron followed the gradient poorly. In a few test crystals an s electron was worth about +3.6 mm/s of shift, and a p electron −0.4."]}, "run_times": {"this_property": ["r²SCAN single point with electric field gradients, 2 runs (10 atoms): 13 s (784 k-points) and 26 s (1,600 k-points) on 16 vCPUs (Intel Xeon).", "r²SCAN single point (10 atoms, 256 k-points): 37 s on 4 vCPUs (Intel Xeon).", "Together these used 13 vCPU-minutes."]}}